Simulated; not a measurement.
{"formula": "Sc4RhPt3", "space_group": "P4/mmm", "property": "optical response and colour of a metal", "method": {"name": "r²SCAN", "program": "dft", "known_error": "In our tests on 21 metals, its reflectance near 633 nm missed the measured one by 4 percentage points in the median, but by 19 to 28 in copper, TiN and AuAl₂, and in an earlier test by 38 in VN."}, "notes": ["The spectrum is that of independent particles, without local fields or spin–orbit coupling. The free electrons' damping isn't calculated, but taken as 0.1 eV. The transitions between bands are smeared by 0.1 eV, and their lifetimes, which would smooth peaks and dips, are left out.", "A reflectance is a flat surface's at normal incidence, and the colour is that of its mirror reflection in daylight. They and ε are means over polarisations. The film is free-standing and has that mean ε, and the sunlight is AM1.5G. The sphere is far smaller than the wavelength, and a value for a range is a mean over photon energy. The dip is the lowest clear local minimum from 390 to 750 nm, and its place is only rough.", "The lowest plasmon is taken as the first energy at which ε₁ rises through zero with an ε₂ under 2, or under 5 if that zero is sharp. The strongest peak of energy loss can lie far higher. Over 8 eV ε₁ often grazes zero, so the plasmon can be many eV wide, and another zero could have counted. Its energy hasn't been tested against measurement."], "values": {"unscreened_plasma_energy_of_free_electrons_eV": 6.76, "polarisation_of_plasmon_and_onset": "none, as they are those of the mean ε", "lowest_plasmon_eV": 12.0, "interband_onset_eV": null, "reflectance_percent": {"450 nm": 23, "550 nm": 50, "633 nm": 65, "650 nm": 65}, "permittivity_at_633_nm": {"ε1": -7.5, "ε2": 7.4}, "dip_in_reflectance": {"wavelength_nm": 420, "reflectance_percent": 22}, "interband_ε2": {"0.5 eV": 33, "0.75 eV": 15, "1 eV": 9.8, "1.25 eV": 6.9, "1.5 eV": 6.4, "2 eV": 6.4, "3 eV": 4.2, "5 eV": 16}, "plasmonic_quality_−ε1/ε2_at_633_nm": 1.0, "colour_CIELAB": {"L*": 76, "a*": 7, "b*": 35, "C*": 36}, "sunlight_absorbed_by_an_opaque_piece_percent": 35, "daylight_through_a_10_nm_film_percent": 57, "width_of_hyperbolic_range_eV": 0.0, "absorption_of_a_small_sphere_in_water_um2_per_um3": {"400 to 700 nm": 30, "700 to 1350 nm": 5.7}, "mean_interband_ε2_from_800_to_2500_nm": 12}, "structure": {"cell": {"a": 4.61, "c": 6.566}, "sites": [["Sc", "4i", 0, 0.5, 0.2491], ["Rh", "1a", 0, 0, 0], ["Pt", "1b", 0, 0, 0.5], ["Pt", "1c", 0.5, 0.5, 0], ["Pt", "1d", 0.5, 0.5, 0.5]], "relaxed_in": "r²SCAN", "starting_structure": "a calculated one from the Alexandria database"}, "ground_state": {"method": "r²SCAN", "program": "dft", "energy_above_hull_meV_per_atom": 18, "magnetic_order": "none"}, "notes_on_the_results": {"notes": ["The free electrons' plasma energy is 6.76 eV (6.7 across c and 6.8 along c). The mean ε₁ first rises through zero at 2.50 eV, but with an ε₂ of 4.1 that is too damped to count as a plasmon. With such a loss a zero counts only if its width is under a fifth of its energy, and this one's width is 0.66 eV. The lowest zero that is sharp, or has little loss, is the plasmon at 12.00 eV.", "Up to 8 eV, the mean ε₂ of the transitions between bands has local peaks of 8.6 at 1.8 eV and 17 at 4.9 eV. It is already over 1 at 0.3 eV, the lowest energy that is looked at, so no onset is given. A clear window, in which it stays under 1 just above the plasmon, is looked for only where the plasmon lies under 5 eV.", "Between 0.5 and 5 eV, a small sphere of it in water absorbs with its most prominent peak at 2.30 eV, where its cross-section for each volume is 52 μm² per μm³ and ε is −2.6 + 4.5i. The sphere's plasmon needs ε₁ near −3.5 and a small ε₂."]}, "run_times": {"this_property": ["r²SCAN single point with independent-particle optics (8 atoms, 490 k-points, 82 empty bands, k·p interpolation between the k-points): 24 min on 4 vCPUs (AMD EPYC)."]}}